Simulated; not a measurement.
{"material": "amorphous SiO₂/largely crystalline HfO₂ with an oxide layer of 50% Ga and 50% Sc, at 3.6×10¹⁴ cations/cm²", "family": "thinner and thicker dipole layers between amorphous silica and largely crystalline hafnia", "design": {"dopant": "Sc", "codopant": "Ga", "share": 50, "cations": 4}, "added_cations_1e14_per_cm2": {"Ga": 1.81, "Sc": 1.81}, "method": "Learned potentials made this structure. NEP89 quenched the two films, and PET-MAD relaxed them, and then, with every mass set to 25 u, melted the middle of the stack at 5000 K, held it at 3200 K for 4.5 ps, cooled it to 1400 K in 9 ps and then to 100 K, and relaxed it. r²SCAN at 500 eV (PAW, Γ point, dipole correction) then relaxed it for up to 12 steps, towards 0.12 eV/Å. Atoms tagged 0 stayed where the potentials put them, and those tagged 2 moved as one body. The undoped stacks' and crystalline oxides' values were calculated beforehand in the DFT code, with the same PAW files. A threshold shift is the vacuum step of a blank, which is the same stack with a layer of HfO₂, less this stack's. The blank's layer has as many cations as this one. What HSE06 adds to the blank is taken from a blank with eight. No cell was tested for whether bonds still join the silica to the hafnia.", "check_against_measurements": "At this dose the method failed its check. With La, Al and Y, mean shifts from the blank were 0.165 V off, where predicting no shift gives 0.166, though the three came out in the measured order. From the stack with no layer, which wasn't the check's zero, they were 0.05 V off. The measured values were interpolated or scaled from other doses, and the other elements and quantities are unchecked at this one. No measured shift was compared for Ga. Measured with Sc alone, in other stacks: −0.05 V for a whole film of its oxide, with fixed charge taken out (Adachi et al., ECS Transactions 11(4), 157, 2007).", "limits": "There is no silicon channel, gate metal or fixed charge, and the layer was put at the interface by hand. The potentials have no explicit long-range electrostatics. PET-MAD's energies favour large dipoles more than r²SCAN's do, so it probably exaggerates differences between layers. The slab's free faces can set its gap. The melt's height is fixed by an assumed volume for each oxide, which the added thickness mostly repeats.", "note": "This is one small glass. Its step scatters from glass to glass by 0.6 to 1.2 V, depending on the layer, so only the mean of many is a prediction. A state's shares are as the DFT code divides it among the atoms, and another division would give other shares.", "zero_of_the_shifts": "The blank only adds HfO₂ to HfO₂, which should shift nothing, yet its vacuum step lies 0.21 ± 0.05 V from that of the stack with no layer, for an unknown cause. So the zero of these shifts is unsure by about that much, and those from the blank were mostly more negative than the measured ones. This layer's mean shift is negative from the blank and positive from the stack with no layer, so the calculation doesn't show which way it moves a threshold.", "threshold_shift_of_all_cells_V": {"mean": -0.055, "standard_error": 0.077, "cells": 127, "mean_from_the_stack_with_no_layer": 0.153}, "r2SCAN": {"vacuum_step_hafnia_less_silica_eV": -1.171, "slab_gap_eV": 4.032, "highest_filled_state_shares": {"O": 0.95, "Si": 0.0, "Hf": 0.05, "Ga": 0.0, "Sc": 0.0}, "lowest_empty_state_shares": {"O": 0.31, "Si": 0.01, "Hf": 0.08, "Ga": 0.06, "Sc": 0.54}, "threshold_shift_V": -0.172, "largest_force_left_eV_per_angstrom": 0.106, "dopants": {"Ga": {"effective_coordination_number": 3.96, "oxygen_bond_angstrom": 1.857, "share_of_its_oxygens_on_Si": 0.25, "share_of_its_oxygens_on_Hf": 0.88}, "Sc": {"effective_coordination_number": 4.38, "oxygen_bond_angstrom": 2.073, "share_of_its_oxygens_on_Si": 0.5, "share_of_its_oxygens_on_Hf": 0.62}}, "Si_O_Si_bridges": 43, "oxygens_on_one_Si": 10, "O_O_bonds": 0}, "structure_from_the_learned_potentials": {"cell_angstrom": [10.5, 10.5, 27.0], "elements": "O O O O O Si Si O Si Si Si O Si Si O O O Si O Si Si O O Si Si Si O O O O O Si O O O O O O O O Si O O O Si O O O O O O O O Si O O O Si Si O Si Si Si O Si O Si O O O O O Hf O O O Hf O Hf O O O O O O O Hf O O O Hf Hf O O O O Hf O O O O O O Hf Hf O Hf O Hf O O Hf O O Hf Hf O O Hf O Hf O Hf O Hf O Hf O O Hf O Hf O O Hf O O O O O O O Hf Hf O Ga O O Ga O O O Sc Sc", "tags": "1010110000001111001011010011000100110011101000010101110010110100101101102112222212121122122122212121111111122221112221122112111222121212212112111111111111", "positions_angstrom": [[10.317, 7.457, 10.366], [6.463, 9.793, 5.019], [8.299, 7.078, 11.578], [7.145, 3.904, 5.4], [4.167, 5.807, 11.329], [9.271, 0.878, 8.772], [5.062, 9.721, 5.857], [4.737, 3.018, 5.943], [2.286, 0.317, 5.936], [1.471, 7.931, 7.206], [6.609, 5.971, 8.292], [3.157, 4.156, 7.673], [10.343, 4.729, 13.504], [9.532, 6.174, 10.906], [1.254, 8.414, 8.703], [4.743, 2.119, 11.192], [5.326, 6.929, 7.918], [5.747, 4.28, 6.135], [9.25, 3.551, 13.591], [3.699, 2.698, 7.133], [0.37, 8.904, 9.93], [3.339, 0.296, 9.912], [3.79, 0.089, 5.301], [4.722, 2.362, 12.823], [8.681, 3.822, 5.968], [6.807, 9.943, 8.286], [9.786, 10.058, 9.585], [3.332, 8.041, 10.228], [4.597, 8.189, 5.747], [6.177, 4.528, 7.685], [0.676, 4.201, 8.312], [3.826, 1.855, 9.856], [8.748, 3.639, 7.588], [8.982, 10.395, 5.08], [10.371, 5.365, 12.022], [6.72, 6.249, 9.865], [1.889, 9.407, 6.648], [8.011, 6.479, 7.571], [9.67, 2.283, 9.517], [7.623, 0.782, 8.73], [2.168, 4.27, 8.977], [4.516, 2.015, 8.352], [3.804, 1.254, 13.578], [9.978, 0.842, 7.296], [9.97, 1.032, 5.68], [5.452, 10.163, 7.396], [8.366, 7.775, 5.257], [2.579, 2.945, 9.873], [2.732, 6.909, 6.953], [1.352, 9.523, 11.075], [0.962, 0.732, 5.072], [2.136, 9.706, 14.214], [9.737, 8.869, 14.138], [2.855, 6.634, 10.953], [9.45, 2.54, 5.321], [2.49, 1.681, 6.81], [6.035, 7.74, 12.083], [7.912, 9.303, 5.598], [2.994, 9.507, 10.843], [6.791, 8.916, 9.663], [9.066, 6.73, 6.312], [6.902, 7.627, 10.722], [4.341, 6.862, 6.608], [4.889, 5.607, 5.703], [3.633, 10.125, 13.75], [9.337, 5.275, 5.63], [9.71, 3.789, 8.866], [3.798, 9.607, 12.216], [0.046, 7.358, 6.642], [2.147, 5.644, 9.832], [9.193, 5.005, 9.827], [7.828, 9.237, 7.232], [9.576, 9.399, 20.441], [1.438, 5.24, 17.142], [6.676, 4.723, 12.409], [0.189, 0.649, 20.162], [6.908, 7.648, 21.532], [5.756, 2.399, 21.971], [4.317, 2.397, 20.452], [2.948, 9.39, 21.914], [0.854, 7.646, 15.82], [0.504, 5.899, 21.977], [1.258, 10.066, 17.169], [5.757, 5.902, 21.971], [6.162, 2.358, 13.619], [9.288, 2.369, 18.384], [6.908, 4.15, 21.537], [2.947, 5.894, 21.925], [6.52, 0.686, 16.292], [0.19, 4.147, 20.165], [9.573, 2.399, 20.444], [5.294, 6.022, 12.876], [2.911, 0.647, 19.966], [5.436, 4.147, 20.155], [2.948, 2.389, 21.93], [4.082, 3.831, 13.141], [9.575, 5.899, 20.44], [1.563, 2.408, 17.407], [0.504, 2.396, 21.981], [9.425, 4.006, 16.386], [4.082, 2.418, 18.32], [4.741, 9.38, 14.66], [1.258, 4.395, 14.208], [5.31, 2.302, 16.653], [10.323, 6.009, 16.468], [9.252, 9.34, 18.136], [10.213, 9.336, 16.255], [5.438, 7.645, 20.146], [4.319, 5.895, 20.451], [2.914, 7.635, 19.966], [8.195, 2.403, 21.909], [7.626, 7.672, 17.92], [3.942, 0.818, 16.314], [4.21, 5.581, 18.072], [1.656, 7.644, 21.551], [1.655, 4.144, 21.557], [8.164, 4.149, 19.952], [9.334, 5.979, 18.246], [5.352, 5.759, 16.364], [8.164, 0.653, 19.952], [6.905, 0.65, 21.535], [6.852, 5.75, 17.866], [2.691, 0.619, 17.862], [8.195, 9.4, 21.902], [2.811, 4.126, 17.877], [8.7, 7.669, 16.202], [7.953, 0.648, 17.835], [2.912, 4.137, 19.973], [0.505, 9.397, 21.978], [4.321, 9.395, 20.443], [6.535, 3.917, 16.046], [1.657, 0.645, 21.553], [6.828, 6.01, 14.599], [0.192, 7.65, 20.157], [7.963, 4.082, 17.858], [5.756, 9.399, 21.965], [8.196, 5.903, 21.904], [4.032, 9.589, 18.248], [8.166, 7.647, 19.95], [9.414, 0.829, 16.291], [6.781, 2.416, 18.096], [5.434, 0.649, 20.15], [7.346, 3.922, 14.026], [5.212, 9.605, 16.608], [4.111, 6.036, 14.643], [10.34, 2.382, 16.837], [6.754, 9.49, 18.099], [2.038, 7.017, 12.314], [3.043, 4.49, 14.476], [9.723, 5.999, 14.388], [3.849, 3.828, 16.067], [5.857, 7.668, 16.621], [1.154, 8.118, 13.766], [8.317, 7.448, 14.138]]}, "structure_after_r2SCAN": {"cell_angstrom": [10.5, 10.5, 27.0], "elements": "O O O O O Si Si O Si Si Si O Si Si O O O Si O Si Si O O Si Si Si O O O O O Si O O O O O O O O Si O O O Si O O O O O O O O Si O O O Si Si O Si Si Si O Si O Si O O O O O Hf O O O Hf O Hf O O O O O O O Hf O O O Hf Hf O O O O Hf O O O O O O Hf Hf O Hf O Hf O O Hf O O Hf Hf O O Hf O Hf O Hf O Hf O Hf O O Hf O Hf O O Hf O O O O O O O Hf Hf O Ga O O Ga O O O Sc Sc", "tags": "1010110000001111001011010011000100110011101000010101110010110100101101102112222212121122122122212121111111122221112221122112111222121212212112111111111111", "positions_angstrom": [[10.154, 7.448, 10.12], [6.463, 9.793, 5.019], [8.303, 7.042, 11.545], [7.145, 3.904, 5.4], [4.324, 5.9, 10.949], [9.254, 0.89, 8.758], [5.062, 9.721, 5.857], [4.737, 3.018, 5.943], [2.286, 0.317, 5.936], [1.471, 7.931, 7.206], [6.609, 5.971, 8.292], [3.157, 4.156, 7.673], [10.164, 4.665, 13.245], [9.499, 6.164, 10.786], [1.263, 8.458, 8.687], [4.729, 2.072, 11.135], [5.326, 6.929, 7.918], [5.747, 4.28, 6.135], [9.119, 3.454, 13.135], [3.699, 2.698, 7.133], [0.299, 8.891, 9.861], [3.129, 0.374, 9.81], [3.79, 0.089, 5.301], [4.54, 2.415, 12.736], [8.681, 3.822, 5.968], [6.807, 9.943, 8.286], [9.754, 10.073, 9.569], [3.37, 8.135, 10.029], [4.597, 8.189, 5.747], [6.177, 4.528, 7.685], [0.676, 4.201, 8.312], [3.772, 1.877, 9.824], [8.748, 3.639, 7.588], [8.982, 10.395, 5.08], [10.465, 5.462, 11.867], [6.757, 6.258, 9.852], [1.889, 9.407, 6.648], [8.011, 6.479, 7.571], [9.685, 2.27, 9.515], [7.611, 0.794, 8.712], [2.166, 4.299, 8.95], [4.516, 2.015, 8.352], [3.585, 1.298, 13.418], [9.978, 0.842, 7.296], [9.97, 1.032, 5.68], [5.452, 10.163, 7.396], [8.366, 7.775, 5.257], [2.575, 3.012, 9.885], [2.732, 6.909, 6.953], [1.288, 9.39, 11.064], [0.962, 0.732, 5.072], [1.975, 9.717, 13.952], [9.61, 8.781, 13.762], [2.961, 6.696, 10.724], [9.45, 2.54, 5.321], [2.49, 1.681, 6.81], [6.091, 7.709, 12.114], [7.912, 9.303, 5.598], [2.92, 9.537, 10.703], [6.786, 8.926, 9.667], [9.066, 6.73, 6.312], [6.89, 7.63, 10.707], [4.341, 6.862, 6.608], [4.889, 5.607, 5.703], [3.487, 10.156, 13.565], [9.337, 5.275, 5.63], [9.715, 3.762, 8.852], [3.765, 9.684, 12.032], [0.046, 7.358, 6.642], [2.135, 5.728, 9.69], [9.125, 4.945, 9.8], [7.828, 9.237, 7.232], [9.39, 9.32, 20.08], [1.219, 5.13, 16.86], [6.478, 4.569, 12.242], [0.002, 0.57, 19.801], [6.721, 7.57, 21.171], [5.57, 2.32, 21.611], [4.13, 2.318, 20.091], [2.762, 9.311, 21.553], [0.7, 7.513, 15.383], [0.318, 5.82, 21.616], [1.118, 9.946, 16.815], [5.57, 5.823, 21.611], [5.841, 2.474, 13.756], [9.126, 2.305, 18.013], [6.722, 4.07, 21.176], [2.76, 5.815, 21.564], [6.389, 0.586, 15.938], [0.003, 4.068, 19.804], [9.387, 2.32, 20.083], [5.146, 5.939, 12.71], [2.724, 0.568, 19.606], [5.25, 4.068, 19.795], [2.761, 2.31, 21.57], [3.815, 3.883, 12.834], [9.388, 5.82, 20.079], [1.379, 2.314, 17.021], [0.318, 2.317, 21.62], [9.184, 3.884, 15.964], [3.918, 2.338, 17.948], [4.591, 9.337, 14.399], [1.015, 4.456, 14.111], [5.179, 2.223, 16.216], [10.157, 5.914, 16.074], [9.104, 9.265, 17.774], [10.073, 9.25, 15.886], [5.251, 7.566, 19.785], [4.133, 5.816, 20.09], [2.728, 7.556, 19.605], [8.009, 2.324, 21.548], [7.488, 7.611, 17.571], [3.79, 0.73, 15.987], [3.99, 5.52, 17.764], [1.47, 7.565, 21.19], [1.468, 4.065, 21.196], [7.978, 4.07, 19.592], [9.163, 5.887, 17.851], [5.178, 5.72, 16.144], [7.978, 0.574, 19.591], [6.718, 0.571, 21.174], [6.665, 5.715, 17.63], [2.523, 0.546, 17.509], [8.009, 9.321, 21.541], [2.626, 4.016, 17.533], [8.565, 7.62, 15.844], [7.796, 0.568, 17.474], [2.725, 4.058, 19.612], [0.319, 9.318, 21.618], [4.135, 9.316, 20.082], [6.386, 3.948, 15.834], [1.47, 0.566, 21.192], [6.637, 5.963, 14.333], [0.006, 7.571, 19.796], [7.769, 4.022, 17.518], [5.57, 9.32, 21.604], [8.01, 5.824, 21.543], [3.842, 9.502, 17.916], [7.98, 7.568, 19.589], [9.272, 0.731, 15.914], [6.615, 2.323, 17.71], [5.248, 0.57, 19.789], [7.294, 3.976, 13.866], [5.07, 9.533, 16.336], [3.94, 6.014, 14.421], [10.156, 2.301, 16.456], [6.604, 9.427, 17.8], [2.215, 6.994, 12.132], [2.826, 4.521, 14.239], [9.305, 5.811, 14.087], [3.676, 3.761, 15.739], [5.738, 7.615, 16.294], [1.071, 8.126, 13.391], [8.087, 7.46, 13.774]]}, "run_times": ["melt and quench of 2 cells with the learned potential PET-MAD, 64 runs (154 atoms): 1,962 to 5,348 s each on 4 vCPUs (AMD EPYC, Intel Xeon).", "r²SCAN relaxation, 128 runs (154 atoms): 89 to 797 s each on 16 vCPUs (AMD EPYC, Intel Xeon).", "HSE06 single point, 4 runs (154 atoms): 390 to 873 s each on 16 vCPUs (AMD EPYC, Intel Xeon)."]}